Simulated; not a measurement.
{"formula": "Co6Ge2C", "space_group": "P4/mmm", "property": "electric field gradients and quadrupole couplings", "method": {"name": "r²SCAN", "program": "dft", "known_error": "In our tests on 74 crystals, none a known magnet or with a U, 83 quadrupole couplings lay typically 10% from the measured ones, but small ones can be far off, and in four salts with nearly degenerate d orbitals Fe's Mössbauer splittings were mostly 1.6 to 3 times too large."}, "notes": ["The gradients are for atoms at rest. Vzz is the tensor's principal value of largest size. A coupling is the size of eQVzz/h, for the isotope's tabulated quadrupole moment Q (Stone, IAEA, INDC(NDS)-0833, 2021). A site's number counts its element's sites in the structure's order.", "The gradients are those of the magnetic state, whose order, uneven filling of the orbitals or slight distortion can give a site a gradient or an asymmetry that the structure's symmetry forbids. Where it makes a site's atoms differ, the largest is given. An NQR line leaves out the hyperfine field of that order, which would split it.", "The remaining notes are on the crystal's structure and ground state.", "r²SCAN puts the magnetic metals Cr, Fe and Co too low in energy beside many of their compounds, so one that has been made can seem unstable, most of all where that element is among its competing phases.", "r²SCAN can give a metal moments that are too large, or that the real one lacks, and can choose the wrong order."], "caution": "Some of these results are doubtful; see the notes after them.", "values": {"sites": {"Co1": {"Vzz_1e21_V_per_m2": 3.04, "asymmetry": 0.34, "Vzz_axis": "at right angles to c", "isotope": "59Co", "quadrupole_coupling_size_MHz": 30.8, "highest_NQR_line_MHz": 6.53}, "Co2": {"Vzz_1e21_V_per_m2": 1.7, "asymmetry": 0.92, "Vzz_axis": "at right angles to c", "isotope": "59Co", "quadrupole_coupling_size_MHz": 17.3, "highest_NQR_line_MHz": 3.37}, "Co3": {"Vzz_1e21_V_per_m2": -2.93, "asymmetry": 0.0, "Vzz_axis": "along c (towards a neighbouring C)", "isotope": "59Co", "quadrupole_coupling_size_MHz": 29.7, "highest_NQR_line_MHz": 6.37}, "Ge": {"Vzz_1e21_V_per_m2": -0.75, "asymmetry": 0.0, "isotope": "73Ge", "quadrupole_coupling_size_MHz": 3.57, "highest_NQR_line_MHz": 0.595}, "C": {"Vzz_1e21_V_per_m2": 0.37, "asymmetry": 0.0}}}, "structure": {"cell": {"a": 3.69, "c": 7.178}, "sites": [["Co", "2e", 0, 0.5, 0.5], ["Co", "2f", 0, 0.5, 0], ["Co", "2g", 0, 0, 0.259], ["Ge", "2h", 0.5, 0.5, 0.2552], ["C", "1a", 0, 0, 0]], "relaxed_in": "r²SCAN", "starting_structure": "a calculated one from the Alexandria database"}, "ground_state": {"method": "r²SCAN", "program": "dft", "energy_above_hull_meV_per_atom": 173, "magnetic_order": "ferrimagnetic", "kind_of_order_is_decided_in_this_method": false}, "notes_on_the_results": {"notes": ["By Löwdin's projections, Co1's d orbitals hold 7.77 electrons, and dxy + dx²−y² − (dxz + dyz)/2 − dz² is +0.25, with z along the axis of Vzz; Co2's d orbitals hold 7.91 electrons, and dxy + dx²−y² − (dxz + dyz)/2 − dz² is −0.16, with z along the axis of Vzz; Co3's d orbitals hold 7.87 electrons, and dxy + dx²−y² − (dxz + dyz)/2 − dz² is +0.16, with z along the axis of Vzz. These counts move charge from anions to cations, so they compare only between sites with like neighbours, and to about 0.03 electron. A positive imbalance makes Vzz more positive, but uneven p orbitals, which aren't counted, often outweigh it.", "At Ge and C, a coarser mesh of k-points may change the gradient by up to a quarter, or by 0.04 × 10²¹ V/m² where it is small.", "Where the asymmetry is near 1, Vzz's sign and axis say little.", "The remaining notes are on the crystal's structure and ground state.", "The magnetic order is undecided, since the lowest states are too close to rank with confidence."]}, "run_times": {"this_property": ["r²SCAN single point with electric field gradients, 2 runs (9 atoms, spin-polarised): 83 s (1,960 k-points) and 2.0 min (3,872 k-points) on 16 vCPUs (AMD EPYC).", "r²SCAN single point (9 atoms, 968 k-points, spin-polarised): 2.1 min on 4 vCPUs (AMD EPYC).", "Together these used 63 vCPU-minutes."]}}